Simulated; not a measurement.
{"formula": "Dy3CoAlS7", "space_group": "P6_3", "property": "surface energy and band edges", "of": {"face": "(0 0 0 1)", "terminations": ["S, with Co at 0.24 Å and 3 Dy at 1.30 Å beneath it as cut", "Al, with 3 S at 0.95 Å beneath it as cut"]}, "method": {"name": "r²SCAN on a slab", "program": "our DFT code"}, "notes": ["The cut isn't flat, but goes round some atoms.", "The cut breaks 7.6 Dy–S (2.77 to 3.01 Å), 3.8 Co–S (2.43 to 2.45 Å) and 2.5 Al–S (2.23 Å) bonds per nm², for the two new faces together.", "The slab's two sides differ, so its energy and stress are their means, and any pair of numbers is in the order of the terminations.", "The slab is bare and stoichiometric. A learned potential (PET-OMat) chose its cut.", "The remaining notes are on the crystal's structure and ground state.", "Dy is calculated as trivalent, with its 4f electrons held in the core, so their moment and levels are left out. Its PAW file is pslibrary's, regenerated with an added f projector that was set by agreement with VASP.", "r²SCAN can choose the wrong magnetic order, or give one to a crystal that really has none."], "caution": "Some of these results are doubtful; see the notes after them.", "structure": {"cell": {"a": 9.568, "c": 6.14}, "sites": [["Dy", "6c", 0.1558, 0.3776, 0], ["Co", "2a", 0, 0, 0.3279], ["Al", "2b", "1/3", "2/3", 0.4256], ["S", "2b", "1/3", "2/3", 0.7885], ["S", "6c", 0.0902, 0.5683, 0.2709], ["S", "6c", 0.1026, 0.2358, 0.5924]], "relaxed_in": "r²SCAN", "starting_structure": "a calculated one from the Materials Project", "slab": {"atoms": 144, "thickness_A": 18.4, "surface_cell": {"a": 9.56, "b": 16.58, "gamma": 90.1}}}, "values": {"mean_surface_energy_J_per_m2": null, "ionisation_energy_eV": null, "electron_affinity_eV": null}, "ground_state": {"method": "r²SCAN", "program": "our DFT code", "energy_above_hull_meV_per_atom": 27, "magnetic_order_without_4f_moments": "antiferromagnetic", "kind_of_order_is_decided_in_this_method": false}, "notes_on_the_results": {"notes": ["As cut, the slab has an electric field inside, from a polar cut or from charge that passes between its sides, and it wasn't relaxed. Another termination of this face needn't have one. Such a field tilts a slab's levels, and makes its energy depend on its thickness. So its figures are unreliable, and none is given as a value.", "The remaining notes are on the crystal's structure and ground state.", "In its magnetic order, a distortion shifts atoms by up to 0.02 Å, which is averaged out in the structure that is given.", "Without a U, the gap in r²SCAN of a compound with moments on an open d shell can be several times too narrow."], "on_the_method": {"known_error": "None applies, since it gives no value."}}, "run_times": {"this_property": ["The learned potential PET-OMat, first guess at the structure, which DFT may not use (48 atoms): 8 s on 4 vCPUs (AMD EPYC).", "The learned potential PET-OMat, screening and relaxations of candidate slabs, 5 runs: from 8 s (at most 96 atoms) to 7.1 min (at most 96 atoms, 7 faces) on 16 vCPUs (AMD EPYC), summing to 19 min.", "Our DFT code, r²SCAN relaxation in a fixed cell, 6 runs (spin-polarised, cell with vacuum): from 2.0 min (48 atoms, 12 k-points, 6 steps) to 16 min (144 atoms, 4 k-points, 11 steps) on 16 vCPUs (AMD EPYC), summing to 50 min.", "Our DFT code, r²SCAN relaxation in a fixed cell (240 atoms, 4 k-points, spin-polarised, cell with vacuum, 8 steps): 22 min on 32 vCPUs (AMD EPYC).", "Our DFT code, r²SCAN single point, 14 runs (spin-polarised): from 34 s (48 atoms, 6 k-points, cell with vacuum) to 13 min (96 atoms, 15 k-points, cell with vacuum) on 16 vCPUs (AMD EPYC), summing to 66 min.", "Our DFT code, r²SCAN single point, 7 runs (spin-polarised): from 11 min (48 atoms, 280 k-points) to 2.7 h (240 atoms, 20 k-points, cell with vacuum) on 32 vCPUs, summing to 5.9 h.", "Our DFT code, r²SCAN single point with band energies, 4 runs (spin-polarised): from 28 s (48 atoms, 8 k-points, bands at 1 k-point) to 15 min (96 atoms, 15 k-points, bands at 17 k-points, cell with vacuum) on 16 vCPUs (AMD EPYC), summing to 23 min.", "Our DFT code, r²SCAN single point with band energies (240 atoms, 6 k-points, bands at 14 k-points, spin-polarised, cell with vacuum): 46 min on 32 vCPUs (Intel Xeon).", "Our DFT code, HSE06 single point with band energies (48 atoms, 8 k-points, bands at 3 k-points, spin-polarised): 73 min on 32 vCPUs (AMD EPYC).", "Our DFT code, HSE06 single point, unfinished (48 atoms, 6 k-points, spin-polarised, cell with vacuum): 7.1 h on 16 vCPUs (AMD EPYC).", "Our DFT code, HSE06 single point (48 atoms, 6 k-points, spin-polarised, cell with vacuum): 6.5 h on 16 vCPUs (Intel Xeon).", "Together these used 524 vCPU-hours.", "These runs were for 6 cuts of its faces together."]}}